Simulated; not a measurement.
{"material": "amorphous SiO₂/largely crystalline HfO₂ with an oxide layer of 75% Ge and 25% Po", "family": "dipole layers between amorphous silica and largely crystalline hafnia", "design": {"dopant": "Po", "codopant": "Ge", "share": 75}, "added_cations_1e14_per_cm2": {"Ge": 5.44, "Po": 1.81}, "method": "Learned potentials made this structure. NEP89 quenched the two films, and PET-MAD relaxed them, and then, with every mass set to 25 u, melted the middle of the stack at 5000 K, held it at 3200 K for 4.5 ps, cooled it to 1400 K in 9 ps and then to 100 K, and relaxed it. r²SCAN at 500 eV (PAW, Γ point, dipole correction) then relaxed it for up to 12 steps, towards 0.12 eV/Å. Atoms tagged 0 stayed where the potentials put them, and those tagged 2 moved as one body. The undoped stacks' and crystalline oxides' values were calculated beforehand in the DFT code, with the same PAW files. A threshold shift is the vacuum step of a blank, which is the same stack with a layer of HfO₂, less this stack's.", "check_against_measurements": "This method missed its check: for six elements, differences between mean shifts were 0.32 V off, where 0.25 was allowed and predicting no change gives 0.44. That supports a large change's direction, and not its size. The other quantities are unchecked. No measured shift was compared for Ge. No measured shift was compared for Po.", "limits": "There is no silicon channel, gate metal or fixed charge, and the layer was put at the interface by hand. The potentials have no explicit long-range electrostatics. PET-MAD's energies favour large dipoles more than r²SCAN's do, so it probably exaggerates differences between layers. The slab's free faces can set its gap. The melt's height is fixed by an assumed volume for each oxide, which the added thickness mostly repeats.", "note": "This is one small glass. Its step scatters from glass to glass by 0.6 to 1.2 V, depending on the layer, so only the mean of many is a prediction. A state's shares are as the DFT code divides it among the atoms, and another division would give other shares.", "zero_of_the_shifts": "The blank only adds HfO₂ to HfO₂, which should shift nothing, yet its vacuum step lies 0.26 ± 0.05 V from that of the stack with no layer, for an unknown cause. So the zero of these shifts is unsure by about that much, and those from the blank were mostly more negative than the measured ones.", "threshold_shift_of_all_cells_V": {"mean": -0.609, "standard_error": 0.074, "cells": 126, "mean_from_the_stack_with_no_layer": -0.348}, "r2SCAN": {"vacuum_step_hafnia_less_silica_eV": -0.44, "slab_gap_eV": 3.311, "highest_filled_state_shares": {"O": 0.96, "Si": 0.0, "Hf": 0.04, "Ge": 0.0, "Po": 0.0}, "lowest_empty_state_shares": {"O": 0.5, "Si": 0.01, "Hf": 0.05, "Ge": 0.05, "Po": 0.39}, "threshold_shift_V": -0.587, "largest_force_left_eV_per_angstrom": 0.085, "dopants": {"Ge": {"effective_coordination_number": 3.97, "oxygen_bond_angstrom": 1.756, "share_of_its_oxygens_on_Si": 0.33, "share_of_its_oxygens_on_Hf": 0.48}, "Po": {"effective_coordination_number": 2.97, "oxygen_bond_angstrom": 2.02, "share_of_its_oxygens_on_Si": 0.33, "share_of_its_oxygens_on_Hf": 0.5}}, "Si_O_Si_bridges": 43, "oxygens_on_one_Si": 10, "O_O_bonds": 0}, "structure_from_the_learned_potentials": {"cell_angstrom": [10.5, 10.5, 29.0], "elements": "O Si O Si O O O O O O Si O Si O O O O Si O Si O O O Si O O Si O O O O Si Si Si O O Si O Si O O O O O O O Si Si Si O Si O Si Si O Si O O O O Si O Si Si O O O O O O Si O O Hf O O O O O O O Hf O O Hf O O Hf Hf Hf Hf O O O O O Hf O O O O O Hf O Hf Hf Hf O Hf O Hf Hf O O O Hf O Hf Hf O O O O Hf O O O O O O Hf O O Hf O O Hf O O Hf Hf O O O Ge O Ge O Po Ge O O O O O Ge O Ge Ge O O O Po O O O O O", "tags": "100011000101101101011011100110011111000111001110001001111000010000000100112112122211122211122211212112212121122112112112212212222112221121122211111111111111111111111111", "positions_angstrom": [[1.086, 3.791, 9.474], [8.499, 0.38, 6.346], [6.005, 5.307, 7.938], [9.253, 5.872, 6.881], [5.479, 0.669, 12.55], [6.807, 3.69, 9.988], [2.183, 1.842, 8.127], [8.112, 10.235, 7.789], [0.698, 2.908, 6.206], [6.903, 9.133, 9.591], [9.8, 2.844, 7.054], [8.507, 6.017, 10.647], [0.988, 2.216, 9.154], [5.594, 0.103, 7.32], [2.397, 4.895, 11.369], [7.267, 2.456, 12.257], [1.512, 9.627, 7.796], [7.844, 8.982, 10.925], [10.091, 1.973, 8.39], [9.496, 6.934, 9.741], [4.278, 4.28, 9.485], [7.318, 10.379, 5.334], [5.963, 0.888, 9.658], [3.949, 4.898, 10.949], [7.905, 10.366, 11.834], [7.854, 5.862, 6.049], [1.434, 7.113, 6.032], [1.551, 10.221, 12.346], [2.713, 8.234, 9.782], [1.994, 0.681, 5.766], [9.397, 4.352, 7.42], [1.621, 8.909, 13.278], [1.984, 1.076, 11.63], [0.916, 4.82, 10.705], [0.258, 8.051, 13.148], [7.31, 7.829, 11.965], [5.011, 2.874, 6.131], [5.503, 6.865, 5.831], [4.252, 7.87, 5.839], [9.292, 8.455, 10.327], [2.794, 8.015, 12.55], [0.877, 1.311, 10.471], [9.069, 6.907, 8.145], [4.816, 9.271, 5.123], [0.446, 6.26, 10.095], [4.351, 6.478, 11.042], [6.509, 3.72, 11.579], [2.5, 8.381, 8.187], [2.096, 2.129, 6.522], [8.59, 2.023, 6.324], [3.605, 7.929, 11.129], [5.71, 4.23, 5.55], [5.738, 3.947, 8.815], [7.959, 6.343, 12.145], [6.99, 5.054, 12.367], [7.057, 0.893, 12.822], [10.361, 4.248, 11.799], [1.685, 7.072, 7.651], [0.053, 6.23, 5.913], [9.991, 10.393, 6.04], [1.025, 9.971, 6.265], [4.891, 3.889, 11.874], [6.66, 10.376, 8.502], [6.28, 5.552, 6.337], [3.852, 8.416, 7.306], [5.303, 1.534, 5.249], [3.381, 3.003, 6.097], [5.571, 2.79, 7.676], [1.128, 8.597, 5.437], [3.458, 3.66, 15.547], [5.718, 0.02, 5.697], [2.946, 6.941, 5.346], [0.794, 10.018, 17.556], [6.459, 0.836, 19.654], [6.474, 9.139, 22.057], [8.784, 10.315, 17.555], [5.598, 5.914, 17.87], [6.472, 3.892, 22.058], [3.028, 2.268, 18.048], [8.224, 3.566, 23.869], [8.224, 8.818, 23.87], [4.722, 5.007, 22.352], [0.377, 6.17, 15.46], [5.989, 5.937, 15.02], [10.119, 0.198, 19.222], [9.973, 9.14, 22.054], [1.23, 1.124, 23.817], [8.222, 10.255, 22.344], [2.166, 5.136, 16.061], [1.528, 3.365, 18.779], [9.492, 4.472, 16.112], [9.976, 1.166, 21.863], [4.724, 1.124, 23.816], [2.97, 3.894, 22.059], [4.809, 5.174, 20.275], [9.991, 6.532, 18.02], [4.724, 10.254, 22.345], [0.139, 2.101, 19.155], [1.221, 3.564, 23.877], [9.064, 8.278, 15.581], [9.686, 8.617, 19.415], [6.473, 6.417, 21.867], [2.972, 7.67, 23.449], [7.742, 5.358, 19.789], [2.972, 2.417, 23.444], [7.114, 4.209, 18.147], [9.973, 2.42, 23.445], [0.697, 4.012, 17.142], [8.796, 8.163, 17.59], [1.219, 8.817, 23.871], [1.223, 5.005, 22.352], [0.016, 6.906, 19.804], [3.575, 9.703, 17.703], [2.976, 1.17, 21.857], [8.229, 0.155, 20.197], [3.152, 6.083, 19.682], [4.719, 3.564, 23.873], [6.23, 6.754, 19.751], [3.064, 9.385, 19.542], [9.976, 3.889, 22.058], [8.216, 1.127, 23.814], [1.286, 5.036, 20.171], [1.229, 6.377, 23.821], [1.222, 10.256, 22.344], [0.511, 3.907, 14.62], [2.978, 6.42, 21.864], [2.972, 9.145, 22.062], [9.973, 6.416, 21.867], [8.225, 6.376, 23.822], [4.365, 7.731, 19.689], [8.15, 1.187, 16.269], [6.471, 1.167, 21.858], [4.724, 8.814, 23.87], [6.474, 7.668, 23.449], [8.604, 2.922, 17.273], [8.247, 3.599, 14.72], [9.973, 7.672, 23.446], [9.882, 0.823, 15.305], [8.032, 5.504, 16.828], [6.471, 2.419, 23.442], [8.225, 5.006, 22.349], [4.723, 6.374, 23.826], [3.473, 6.61, 15.925], [1.816, 1.508, 15.646], [3.318, 2.057, 16.319], [1.686, 9.346, 14.848], [9.915, 7.281, 14.468], [3.391, 1.097, 10.851], [6.141, 3.921, 14.733], [4.92, 0.288, 10.948], [8.853, 6.275, 13.487], [5.615, 8.487, 16.18], [6.316, 0.397, 17.585], [7.328, 0.876, 14.402], [4.726, 10.393, 20.206], [5.158, 6.775, 16.35], [1.821, 7.663, 19.565], [0.886, 0.064, 15.921], [4.997, 10.04, 16.778], [1.824, 2.287, 12.697], [1.347, 10.236, 20.221], [6.048, 3.264, 16.601], [10.364, 2.731, 13.221], [7.141, 8.048, 18.614], [4.48, 0.866, 15.712], [2.74, 5.12, 18.002], [6.557, 2.698, 19.308], [4.73, 9.074, 11.084]]}, "structure_after_r2SCAN": {"cell_angstrom": [10.5, 10.5, 29.0], "elements": "O Si O Si O O O O O O Si O Si O O O O Si O Si O O O Si O O Si O O O O Si Si Si O O Si O Si O O O O O O O Si Si Si O Si O Si Si O Si O O O O Si O Si Si O O O O O O Si O O Hf O O O O O O O Hf O O Hf O O Hf Hf Hf Hf O O O O O Hf O O O O O Hf O Hf Hf Hf O Hf O Hf Hf O O O Hf O Hf Hf O O O O Hf O O O O O O Hf O O Hf O O Hf O O Hf Hf O O O Ge O Ge O Po Ge O O O O O Ge O Ge Ge O O O Po O O O O O", "tags": "100011000101101101011011100110011111000111001110001001111000010000000100112112122211122211122211212112212121122112112112212212222112221121122211111111111111111111111111", "positions_angstrom": [[1.145, 3.834, 9.394], [8.499, 0.38, 6.346], [6.005, 5.307, 7.938], [9.253, 5.872, 6.881], [5.593, 0.614, 12.551], [6.833, 3.724, 9.969], [2.183, 1.842, 8.127], [8.112, 10.235, 7.789], [0.698, 2.908, 6.206], [6.912, 9.11, 9.564], [9.8, 2.844, 7.054], [8.577, 6.045, 10.621], [0.997, 2.253, 9.133], [5.594, 0.103, 7.32], [2.443, 4.936, 11.332], [7.3, 2.467, 12.22], [1.512, 9.627, 7.796], [7.896, 8.987, 10.872], [10.091, 1.973, 8.39], [9.553, 6.96, 9.713], [4.283, 4.248, 9.487], [7.318, 10.379, 5.334], [6.049, 0.914, 9.651], [4.0, 4.921, 10.933], [7.993, 10.394, 11.723], [7.854, 5.862, 6.049], [1.434, 7.113, 6.032], [1.858, 10.19, 12.13], [2.739, 8.221, 9.767], [1.994, 0.681, 5.766], [9.397, 4.352, 7.42], [1.826, 8.954, 13.147], [2.126, 1.135, 11.543], [0.968, 4.851, 10.641], [0.415, 8.187, 12.999], [7.4, 7.847, 11.948], [5.011, 2.874, 6.131], [5.503, 6.865, 5.831], [4.252, 7.87, 5.839], [9.345, 8.483, 10.271], [2.956, 7.953, 12.519], [0.952, 1.353, 10.448], [9.069, 6.907, 8.145], [4.816, 9.271, 5.123], [0.507, 6.299, 10.044], [4.449, 6.49, 10.945], [6.581, 3.76, 11.567], [2.5, 8.381, 8.187], [2.096, 2.129, 6.522], [8.59, 2.023, 6.324], [3.698, 7.932, 11.067], [5.71, 4.23, 5.55], [5.738, 3.947, 8.815], [8.084, 6.376, 12.135], [7.163, 5.049, 12.367], [7.176, 0.888, 12.766], [10.393, 4.228, 11.669], [1.685, 7.072, 7.651], [0.053, 6.23, 5.913], [9.991, 10.393, 6.04], [1.025, 9.971, 6.265], [4.978, 3.984, 11.886], [6.66, 10.376, 8.502], [6.28, 5.552, 6.337], [3.852, 8.416, 7.306], [5.303, 1.534, 5.249], [3.381, 3.003, 6.097], [5.571, 2.79, 7.676], [1.128, 8.597, 5.437], [3.815, 3.932, 15.291], [5.718, 0.02, 5.697], [2.946, 6.941, 5.346], [1.264, 10.298, 17.336], [7.05, 1.042, 19.432], [7.08, 9.377, 21.823], [9.3, 10.652, 17.398], [6.064, 6.331, 17.685], [7.078, 4.13, 21.825], [3.477, 2.505, 17.792], [8.831, 3.804, 23.636], [8.83, 9.055, 23.636], [5.328, 5.244, 22.118], [0.772, 6.295, 15.206], [6.354, 6.127, 14.836], [10.693, 0.512, 19.068], [10.579, 9.378, 21.82], [1.837, 1.362, 23.583], [8.829, 10.493, 22.11], [2.621, 5.469, 15.894], [2.049, 3.658, 18.573], [9.899, 4.519, 15.944], [10.582, 1.403, 21.629], [5.331, 1.362, 23.582], [3.577, 4.131, 21.825], [5.428, 5.431, 20.017], [10.457, 6.832, 17.816], [5.331, 10.492, 22.111], [0.662, 2.424, 18.986], [1.828, 3.802, 23.643], [9.414, 8.439, 15.443], [10.312, 8.911, 19.236], [7.08, 6.654, 21.633], [3.579, 7.908, 23.215], [8.292, 5.654, 19.552], [3.579, 2.655, 23.21], [7.558, 4.459, 18.033], [10.58, 2.657, 23.211], [1.184, 4.26, 16.929], [9.345, 8.538, 17.457], [1.825, 9.055, 23.637], [1.829, 5.242, 22.118], [0.603, 7.172, 19.565], [4.128, 9.959, 17.472], [3.582, 1.408, 21.623], [8.823, 0.392, 19.994], [3.76, 6.349, 19.454], [5.325, 3.802, 23.639], [6.803, 7.085, 19.567], [3.653, 9.642, 19.332], [10.583, 4.127, 21.824], [8.822, 1.365, 23.58], [1.883, 5.316, 19.944], [1.836, 6.614, 23.587], [1.828, 10.494, 22.11], [0.627, 3.956, 14.36], [3.584, 6.658, 21.631], [3.578, 9.382, 21.828], [10.579, 6.654, 21.633], [8.831, 6.614, 23.588], [4.943, 8.014, 19.568], [8.533, 1.418, 16.075], [7.078, 1.404, 21.624], [5.331, 9.051, 23.636], [7.08, 7.906, 23.215], [9.031, 3.089, 17.175], [8.475, 3.464, 14.707], [10.58, 7.91, 23.212], [10.288, 1.059, 15.046], [8.457, 5.608, 16.582], [7.078, 2.656, 23.208], [8.831, 5.244, 22.116], [5.33, 6.611, 23.592], [3.919, 6.938, 15.752], [2.278, 1.676, 15.352], [3.712, 2.314, 16.073], [1.947, 9.469, 14.678], [10.165, 7.367, 14.34], [3.544, 1.262, 10.791], [6.408, 4.105, 14.735], [4.998, 0.334, 10.942], [9.056, 6.331, 13.428], [6.085, 8.8, 15.84], [6.828, 0.671, 17.298], [7.619, 0.845, 14.295], [5.319, 10.646, 19.97], [5.623, 7.104, 16.134], [2.417, 7.914, 19.267], [1.289, 0.296, 15.692], [5.492, 10.341, 16.488], [1.891, 2.279, 12.646], [1.947, 10.509, 19.984], [6.282, 3.618, 16.623], [10.433, 2.712, 13.08], [7.681, 8.422, 18.444], [4.97, 1.214, 15.473], [3.264, 5.362, 17.778], [7.098, 2.904, 19.162], [4.76, 9.128, 10.995]]}, "run_times": ["melt and quench of 2 cells with the learned potential PET-MAD, 64 runs (168 atoms): 3,401 to 5,595 s each on 4 vCPUs (AMD EPYC, Intel Xeon).", "r²SCAN relaxation, 128 runs (168 atoms): 415 to 2,333 s each on 16 vCPUs (AMD EPYC, Intel Xeon).", "HSE06 single point, 4 runs (168 atoms): 967 to 1,011 s each on 16 vCPUs (AMD EPYC)."]}